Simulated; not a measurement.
{"formula": "Ca2LaUO6", "space_group": "Pc", "property": "refractive index and optical absorption", "method": {"name": "r²SCAN+U by independent particles, moved to HSE06's gap, without excitons, local fields, phonons or spin–orbit coupling", "program": "dft", "known_error": "We have no test on magnets, and in our tests on 54 other crystals with direct gaps over 1.2 eV, it missed the refractive index measured below the gap by 3% on average."}, "notes": ["Spin–orbit coupling, which is left out, splits a partly filled f shell, and may change the gap and this spectrum markedly.", "The onsets share the error of HSE06's gap. We have no test on such magnets, and in our tests on four magnetic dioxides of actinides HSE06 missed the measured gap by 0.3 eV on average.", "Coordinates of k are in the reciprocal axes of the conventional cell.", "The remaining notes are on the crystal's structure and ground state.", "The ground state's moments on uranium are the spins alone, without the orbital moments that spin–orbit coupling brings. The real moments on uranium, and their order, may be quite different, or they may vanish.", "In our tests on UO₂, CeO₂ and CeF₃, the gap in r²SCAN+U was about 1 to 3 eV too narrow (against the measured gaps in Chen and Kaltsoyannis, J. Phys. Chem. C 126, 11426, 2022; Lukens et al., Chemical Science, 2023; and Itoh et al., Journal of Luminescence, 2009).", "With spin–orbit coupling a gap in r²SCAN+U is usually too narrow, so it needn't be nearer the real one than the gap without.", "r²SCAN+U can choose the wrong magnetic order, or give one to a crystal that really has none."], "caution": "Some of these results are doubtful; see the notes after them.", "values": {"refractive_index_at_long_wavelengths": 1.96, "electronic_permittivity": 3.84, "refractive_index_at_589_nm": 2.0, "refractive_index_at_589_nm_by_polarisation": {"at 18° from c": 1.97, "along b": 2.0, "at 16° from a": 2.02}, "birefringence_at_long_wavelengths": 0.045, "birefringence_at_589_nm": 0.047, "abbe_number": 39, "onset_of_direct_absorption_at_1_per_μm_eV": 4.22, "onset_above_band_gap_eV": 0.23, "onset_of_direct_absorption_at_10_per_μm_eV": 5.87, "direct_absorption_at_589_nm_per_μm": 0, "efficiency_of_an_ideal_solar_cell_0.5_μm_thick_by_direct_absorption_percent": 0.0}, "structure": {"cell": {"a": 5.825, "b": 6.042, "c": 10.254, "beta": 124.15}, "sites": [["Ca", "2a", 0, 0.2007, 0], ["Ca", "2a", 0.2276, 0.2476, 0.744], ["La", "2a", 0.4582, 0.3048, 0.489], ["U", "2a", 0.7267, 0.246, 0.2423], ["O", "2a", 0.0872, 0.0677, 0.3031], ["O", "2a", 0.3715, 0.4304, 0.1848], ["O", "2a", 0.4655, 0.045, 0.664], ["O", "2a", 0.6215, 0.3125, 0.0061], ["O", "2a", 0.8348, 0.1806, 0.4803], ["O", "2a", 0.9886, 0.4616, 0.8219]], "relaxed_in": "r²SCAN+U (U = 1 eV on uranium)", "starting_structure": "a guess, made by putting other elements into another crystal's structure, and relaxing or resizing it with learned potentials"}, "ground_state": {"method": "r²SCAN+U", "program": "dft", "energy_above_hull_meV_per_atom": 13, "magnetic_order": "ferromagnetic", "kind_of_order_is_decided_in_this_method": false}, "notes_on_the_results": {"notes": ["Every transition is moved up by 1.27 eV, which makes the least direct gap 3.99 eV, as in HSE06. That is also its band gap.", "The transition across r²SCAN+U's least direct gap, at the zone-boundary point k = (0.5, 0, 0), is forbidden or nearly so: its Kane energy 2|p|²/m is under 0.01 eV. The first transition at that point whose mean Kane energy is 1 eV or more lies 2.19 eV higher.", "Some polarisation reaches 1 per μm at 4.16 eV, but from 4.34 to 5.26 eV none does, and only at 5.29 eV do they all. The first polarisation lies at 3° from c and the last at 26° from a, 32° apart. In between, the strongest absorption falls back to 0.00 per μm, at 4.78 eV.", "Up to 11 eV, the mean ε₂, smoothed by 0.1 eV, has peaks of 3.4 at 6.5 eV, 5.4 at 8.3 eV and 5.4 at 9.7 eV.", "In a magnet one shift for all transitions is crude, and those within an ion's own shell, which colour many such crystals, are missing. With uranium, spin–orbit coupling could lower the edge by anything from almost nothing to about 1.2 eV, and no value from this spectrum is corrected for that. If p, d or f levels of uranium form a band edge, spin–orbit coupling mixes them, which can brighten a weak or forbidden transition, though not one that parity forbids, and can shrink the spread between polarisations. r²SCAN+U misplaces the f levels of La and uranium, so the transitions from or to them are unreliable.", "A weaker band lies below the main absorption, and the onset at 1 per μm may be either's.", "The remaining notes are on the crystal's structure and ground state.", "The magnetic order is undecided, since the lowest states are too close to rank with confidence.", "The gap depends on the order: in r²SCAN+U and on the same k-points, another state, with opposed spins and no net moment, has a gap that is 0.10 eV wider."]}, "run_times": {"this_property": ["HSE06 single point with band energies, 2 runs (20 atoms, 24 k-points, bands at 7 k-points, spin-polarised): 8.2 to 11 min each on 16 vCPUs (Intel Xeon).", "PBEsol+U single point, 2 runs (20 atoms, 8 k-points, spin-polarised): 16 to 35 s each on 4 vCPUs (Intel Xeon).", "PBEsol+U search for the lowest filling of the orbitals (20 atoms, 8 k-points, spin-polarised, light settings): 3.2 min on 4 vCPUs (Intel Xeon).", "r²SCAN+U single point with independent-particle optics, 2 runs (20 atoms, 160 k-points, spin-polarised): 3.7 min (1 k-point for the optics, 101 empty bands) and 26 min (131 empty bands, k·p interpolation between the k-points) on 16 vCPUs (Intel Xeon).", "Together these used 13 vCPU-hours."]}}